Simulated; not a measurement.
{"formula": "Ag2H2F5", "space_group": "C2/m", "property": "magnetic ground state among collinear orders", "method": {"name": "r²SCAN", "program": "dft", "known_error": "On insulators without a U in our tests, it told rightly whether a magnet has a net moment or is an antiferromagnet in 124 of 135, missed measured ordered moments by 0.4 μB on average, and gave an order to 9 of 22 that really have none. Its competing phases and elements may have used any of our builds. Put on one zero, their energies agreed within 0.13 meV per atom in nine of ten, but about one magnetic run in fifty ended in another state."}, "notes": ["The moments are spins alone, and a site's is that within a sphere whose radius is about 0.4 of its atom's shortest bond.", "A label such as F1 counts that element's sites, in the structure's order."], "caution": "Some of these results are doubtful; see the notes after them.", "values": {"magnetic_order": "antiferromagnetic", "kind_of_order_is_decided_in_this_method": true, "net_moment_μB_per_formula_unit": 0.0, "site_moments_μB": {"Ag": [0.29, -0.29], "F1": [0.1, -0.1]}, "list_of_orders": [{"order": "the ground state's order (spins opposed in all of the Ag–Ag pairs at 3.05 Å and none at 4.79 Å)", "energy_meV_per_magnetic_atom": -13.1}, {"order": "spins opposed in all of the Ag–Ag pairs at 3.05 Å and all at 4.79 Å", "energy_meV_per_magnetic_atom": -3.1}, {"order": "parallel spins", "energy_meV_per_magnetic_atom": 0}, {"order": "spins opposed in none of the Ag–Ag pairs at 3.05 Å and all at 4.79 Å", "energy_meV_per_magnetic_atom": 8.3}]}, "structure": {"cell": {"a": 14.248, "b": 4.79, "c": 3.538, "beta": 97.8}, "sites": [["Ag", "4i", 0.1074, 0, 0.6282], ["H", "4i", 0.296, 0, 0.2806], ["F", "2a", 0, 0, 0], ["F", "4i", 0.2065, 0, 0.2131], ["F", "4i", 0.3696, 0, 0.336]], "relaxed_in": "r²SCAN", "starting_structure": "a calculated one from the Alexandria database"}, "ground_state": {"method": "r²SCAN", "program": "dft", "energy_above_hull_meV_per_atom": 46}, "notes_on_the_results": {"notes": ["By their coarse meshes of k-points, the list's energies can be several meV off.", "The crystal's relaxation began in space group Immm with 9 atoms in the primitive cell, and didn't keep that symmetry.", "Spins are opposed in all of the Ag–Ag pairs at 3.07 Å and in all at 3.54 Å. The pairs that F bridges at over 140° are Ag–F–Ag at 4.30 to 5.04 Å (164 to 180°), all parallel.", "This is the lowest state found from 18 collinear starts. The list's distances and energies, per Ag, are from rougher runs with fewer k-points, on one structure from earlier in the search, far from the final one. With the two compared states relaxed and with the full k-points, this state lies 9.5 meV per Ag below parallel spins.", "Parallel spins gain 16.9 meV per Ag by a distortion that changes the crystal's symmetry, to which an opposed order led, and the comparison allows for that.", "In r²SCAN, a gap as narrow as this crystal's is often half the real one, or less."]}}